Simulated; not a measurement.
{"formula": "ZnSnF6", "space_group": "R-3", "property": "point defect", "of": {"defect": "Sn on Zn's site"}, "method": {"name": "r²SCAN supercell at one k-point, searched from several starting structures in PBEsol, relaxed in VASP, given its energies by single points in our DFT code, corrected for its size, and set against HSE06's band edges", "program": "VASP 6.6.1 for the supercells' structures, with our DFT code for their energies, our DFT code for the band edges and the permittivity, and pydefect 0.10.1 for the correction", "known_error": "This sort of defect wasn't checked systematically, but donors' levels deeper than 0.1 eV were 0.4 eV from measured ones on average, and anion vacancies' 0.6 eV; formation energies were 0.5 eV off for Schottky and Frenkel pairs, nearly all in halides, and a like calculation of neutral oxygen vacancies was 0.8 eV off. All those tests but the oxygen vacancies' had VASP's energies for the supercells, and not our DFT code's. The cells weren't relaxed again in our DFT code, which would usually change the energies only slightly. A capture's relaxation and emission peak are more sensitive to that."}, "notes": ["Charges from +2 to 0 were calculated, in a supercell of 64 atoms whose images lie 10.3 Å apart. There, at one mean-value k-point, away from Γ, VASP relaxed ten defect structures with PBEsol, and then, with r²SCAN, the best at each charge that the defect held. A relaxation stops, often at its first step in the second functional, once it is predicted to gain under 4 meV more in the first or 8 meV in the second, and that gain is counted. One that runs out of steps may have up to 50 meV left. The size correction (after Kumagai and Oba) uses a static permittivity of 5.7 to 6.4 by axis.", "The remaining notes are on the crystal's structure and ground state.", "The gap of a halide in r²SCAN is typically 25 to 35% too narrow, by our tests."], "caution": "Some of these results are doubtful; see the notes after them.", "structure": {"cell": {"a": 5.137, "c": 13.936}, "sites": [["Zn", "3a", 0, 0, 0], ["Sn", "3b", 0, 0, 0.5], ["F", "18f", 0.0037, 0.373, 0.2488]], "relaxed_in": "r²SCAN", "starting_structure": "a calculated one from the Materials Project"}, "values": {"host_band_gap_eV": 6.36, "stable_charges": [2, 0], "further_charges_may_be_stable": true, "transition_levels": [{"charges": "+2/0", "above_valence_band_eV": 4.29, "below_conduction_band_eV": 2.07}], "formation_energy_with_fermi_level_at_valence_band_top_eV": {"+2": -7.75, "+1": -3.36, "0": 0.82}, "formation_energy_with_fermi_level_in_mid_gap_eV": -1.4, "growth_for_these_energies": {"favours_the_defect": "most", "chemical_potentials_from_elements_at_0_K_eV": {"Sn": -1.58, "Zn": -2.25}, "in_equilibrium_with": ["solid SnF₃ (structure by analogy)"]}, "opposite_growth": {"chemical_potentials_from_elements_at_0_K_eV": {"Sn": -9.38, "Zn": -5.59}, "in_equilibrium_with": ["F₂ gas at 1000 K and 1 bar", "solid ZnF₂ from the Materials Project"], "adds_to_formation_energy_eV": 4.46}, "capture_of_a_carrier": {"charge_before": 0, "captures": "hole", "zero_phonon_line_eV": 4.19, "relaxation_energy_eV": 1.65, "mean_phonon_energy_meV": 53, "huang_rhys_factor": 31.2, "classical_barrier_to_nonradiative_capture_eV": 0.98, "emission_peak_if_radiative_eV": 2.54, "emission_width_at_300_K_eV": 0.79}}, "ground_state": {"method": "r²SCAN", "program": "our DFT code", "energy_above_hull_meV_per_atom": 0, "magnetic_order": "none"}, "notes_on_the_results": {"notes": ["Aligned by the mean electrostatic potential, HSE06's valence-band top lies 1.34 eV below r²SCAN's, and its conduction-band bottom 0.41 eV above r²SCAN's, whose gap is 4.61 eV with the supercell's settings. These values leave out spin–orbit coupling, which hardly changes the ground state's gap. Unless it is said below, a deep level stays put while those edges move, so its depth changes by that edge's shift.", "The formation energies and levels are from single points in our DFT code with r²SCAN, at the same k-point, on the structures that VASP relaxed: the perfect cell's and the defect's at charges of +2, +1 and 0. The elements' energies are our DFT code's too, as the chemical potentials are. The structures, the spins, the orbitals that decide which states count and the relaxation that follows a capture are VASP's. So are r²SCAN's own gap and band edges above, and the energy by which the perfect crystal traps a carrier, which therefore compares only roughly with the energies here.", "The level (+2/0) takes more than one electron at once (negative U), and there the charge +1 lies 0.10 eV higher.", "At a charge of +2, it has 6 F at 1.98 Å, where Zn had 6 F at 2.02 Å. At a charge of 0, it has 6 F at 2.31 Å, where Zn had 6 F at 2.02 Å.", "At a charge of 0 the defect can capture a hole from the valence-band top, which frees 4.19 eV. The atoms then move, by 2.7 amu^½ Å in mass-weighted distance, and give 1.65 eV to phonons, so the emission peaks at 2.54 eV. Of that relaxation, 0.50 eV is the correction for the cell's size, mostly for the ions' polarisation beyond it. The motion and its forces are only those within the cell. By the forces that set off that motion, the phonons' mean energy is 53 meV, and so the Huang–Rhys factor is 31. That makes the band 0.69 eV wide at half its height in the cold, and 0.79 eV at 300 K. The two states' parabolas cross 0.98 eV up, which is the classical barrier to capture without light. Any error in HSE06's gap passes into these energies. This capture is at the level (+1/0), 4.19 eV above the valence-band top and 2.17 eV below the conduction-band bottom. That isn't among the levels above, since the state at a charge of +1 misses being stable by 0.10 eV where it comes nearest. In that state, with one unpaired electron and 49% of the atoms' spin on one Sn, it has 6 F at 2.12 Å, where Zn had 6 F at 2.02 Å. Stiff modes rule the phonons' mean energy, so the Huang–Rhys factor is a lower bound. The hole is taken from its band's edge, though by this method it first traps itself in this crystal, by 1.14 eV, which would lower the zero-phonon line by as much. In our tests in GaN, this method's emission peaks were 0.15 to 0.9 eV too low.", "No run was made at a negative charge, since the search stops where PBEsol shows no level of the defect's own for more electrons, so such a state isn't ruled out.", "F₂ is taken as no richer than at 1000 K and 1 bar, and all else is at 0 K. With the Fermi level less than 3.88 eV above the valence-band top its energy is below zero, so it would form until it had pushed the Fermi level back.", "The size correction reaches 1.7 eV, so the energy at a charge of +2 is less sure. Only the nearest neighbours are listed, so longer bonds may be left out. HSE06 often makes so wide a gap too narrow, by a few tenths of an eV or, in the widest, by over 2 eV, so levels may lie further from one edge or both than is given, and one just inside the true gap may be missed. The edges' error also passes into the formation energies of charged states, and of those with a shallow or localised carrier."]}, "run_times": {"this_property": ["Our DFT code, r²SCAN single point, 5 runs: from 6 s (8 atoms, 98 k-points) to 83 s (64 atoms, 1 k-point, spin-polarised, charged cell) on 4 vCPUs, summing to 3.5 min.", "Our DFT code, HSE06 single point (8 atoms, 4×4×4 k-mesh): 11 s on 16 vCPUs (AMD EPYC).", "Our DFT code, r²SCAN single point with band energies (8 atoms, 6×6×6 k-mesh, bands at 4 k-points): 7 s on 4 vCPUs (AMD EPYC).", "Our DFT code, r²SCAN DFPT Γ-point phonons, permittivity and Born charges with their ground state (8 atoms, 98 k-points, further k-points of its own for the field's response): 11 s on 16 vCPUs (AMD EPYC).", "pydefect, finite-size charge corrections, 10 runs: 2 to 3 s each on 4 vCPUs (Intel Xeon), summing to 21 s.", "Its runs, timed or not, include those on the perfect crystal, and any on an element, but not those behind its hull of competing phases."]}}